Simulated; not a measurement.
{"formula": "BaTaF7", "space_group": "Pa-3", "property": "point defect", "of": {"defect": "O on F's site", "site": ["F", "24d", 0.1008, 0.1348, 0.7747]}, "method": {"name": "HSE06 supercell at one k-point, with the atoms held where r²SCAN left them after a search in PBEsol, and corrected for its size", "program": "VASP 6.6.1, with our DFT code for the band gap and the permittivities, and pydefect 0.10.1 for the correction"}, "notes": ["Charges from +3 to −1 were calculated, in a supercell of 72 atoms whose images lie 9.9 Å apart. There, at one mean-value k-point, away from Γ, VASP relaxed 16 defect structures with PBEsol, and then, with r²SCAN, the best at each charge that the defect held. A relaxation stops, often at its first step in the second functional, once it is predicted to gain under 4 meV more in the first or 8 meV in the second, and that gain is counted. One that runs out of steps may have up to 50 meV left. The size correction (after Kumagai and Oba) uses a static permittivity of 10.0. Of three sites it is on the one that is lowest at a charge of −1, by 0.20 and 0.39 eV in PBEsol. Its other charges were started only there, and on another site its levels may differ.", "Only the nearest neighbours are listed, so longer bonds may be left out.", "The remaining notes are on the crystal's structure and ground state.", "The gap of a halide in r²SCAN is typically 25 to 35% too narrow, by our tests."], "caution": "Some of these results are doubtful; see the notes after them.", "values": {"host_band_gap_eV": 8.06, "stable_charges": [2, 1, 0, -1], "transition_levels": [{"charges": "+2/+1", "above_valence_band_eV": 0.49, "below_conduction_band_eV": 7.57}, {"charges": "+1/0", "above_valence_band_eV": 2.13, "below_conduction_band_eV": 5.94}, {"charges": "0/-1", "above_valence_band_eV": 3.89, "below_conduction_band_eV": 4.17}]}, "structure": {"cell": {"a": 9.908}, "sites": [["Ba", "4a", 0, 0, 0], ["Ba", "4b", 0.5, 0.5, 0.5], ["Ta", "8c", 0.2234, 0.2234, 0.2234], ["F", "8c", 0.3358, 0.3358, 0.3358], ["F", "24d", 0.0529, 0.1178, 0.2561], ["F", "24d", 0.1008, 0.1348, 0.7747]], "relaxed_in": "r²SCAN", "starting_structure": "a calculated one from the Materials Project"}, "ground_state": {"method": "r²SCAN", "program": "our DFT code", "energy_above_hull_meV_per_atom": 0, "magnetic_order": "none"}, "notes_on_the_results": {"notes": ["VASP then ran HSE06 on four of the defect's structures and on the perfect cell, with the atoms held. Those are the states that were stable in r²SCAN or might become so, and the hybrid hasn't tested any other charge. The valence-band top is the perfect cell's highest level, moved by r²SCAN's step from its k-point to the true top, and the gap of 8.1 eV is HSE06's by our DFT code. These values leave out spin–orbit coupling, which narrows the ground state's gap by 0.06 eV.", "As the Fermi level rises through the gap, the defect's charge goes from +2 to +1, then 0, then −1. (+2/+1) lies 0.49 eV above the valence-band top and 7.57 eV below the conduction-band bottom. (+1/0) lies 2.13 eV above the valence-band top and 5.94 eV below the conduction-band bottom. (0/−1) lies 3.89 eV above the valence-band top and 4.17 eV below the conduction-band bottom.", "Counting from the valence-band top, the study from r²SCAN's energies, in the same gap, has (+2/+1) at 0.76 eV; (+1/0) at 1.97 eV; (0/−1) at 3.87 eV.", "At a charge of −1, it has 1 Ta at 1.78 Å and 1 Ba at 2.75 Å, where F had 1 Ta at 1.93 Å and 1 Ba at 2.79 Å. At a charge of 0, with one unpaired electron and 84% of the atoms' spin on one O, it has 1 Ta at 1.96 Å, 1 F at 2.28 Å and 1 Ba at 2.81 Å, where F had 1 Ta at 1.93 Å, 1 F at 2.42 Å and 1 Ba at 2.79 Å. At a charge of +1, it has 1 F at 1.48 Å, 1 Ta at 2.00 Å and 1 Ba at 2.87 Å, where F had 1 Ta at 1.93 Å and 1 Ba at 2.79 Å, and lies 0.4 Å off the site, and one F atom has moved 0.7 Å towards the defect's site. At a charge of +2, with one unpaired electron and 66% of the atoms' spin on one O, it has 1 F at 1.39 Å, where F had 1 Ta at 1.93 Å and 1 Ba at 2.79 Å (of which 1 Ba is now 3.00 Å away and 1 Ta is now 2.18 Å away), and lies 1.0 Å off the site.", "At a charge of +2, HSE06 leaves a force of 1.8 eV/Å, net of any in the perfect cell, on an atom, so that state might gain up to some tenths of an eV by relaxing.", "In the study in r²SCAN, the last hole at a charge of +2 and +1 is bound hardly more deeply, if at all, than one that traps itself in the perfect crystal, which gains 1.89 eV with its self-interaction avoided. So it may belong or pass to the host, and those charges may not be stable. HSE06 often makes so wide a gap too narrow, by a few tenths of an eV or, in the widest, by over 2 eV, so levels may lie further from one edge or both than is given, and one just inside the true gap may be missed.", "The remaining notes are on the crystal's structure and ground state.", "Learned potentials relaxed some other structures of this formula and put them higher, and DFT didn't calculate them, so one may still be lower."], "on_the_method": {"known_error": "Only two deep acceptors' levels were checked, which were 0.06 and 0.13 eV deeper than measured."}}, "run_times": {"this_property": ["Our DFT code, r²SCAN single point (72 atoms, 3×3×3 k-mesh): 11 s on 16 vCPUs (AMD EPYC).", "Our DFT code, HSE06 single point with band energies (72 atoms, 2×2×2 k-mesh, bands at 2 k-points): 5.7 min on 32 vCPUs (AMD EPYC).", "Our DFT code, r²SCAN single point with band energies (72 atoms, 3×3×3 k-mesh, bands at 4 k-points): 15 s on 16 vCPUs (AMD EPYC).", "Our DFT code, r²SCAN DFPT Γ-point phonons, permittivity and Born charges with their ground state (72 atoms, 3×3×3 k-mesh, further k-points of its own for the field's response): 5.8 min on 16 vCPUs (AMD EPYC).", "pydefect, finite-size charge corrections, 20 runs: 2 to 4 s each on 4 vCPUs, summing to 48 s.", "Its runs, timed or not, include those on the perfect crystal, and the semilocal search for the defect's structures."]}}